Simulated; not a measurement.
{"guest": "B", "face": "Ni(100)", "about": "B in place of Ni, from the face inwards. That bears on whether it gathers at the face of a growing film of Ni, or is buried in it.", "method": "Plane-wave PAW DFT in VASP 6.6.1, with its usual datasets at 450 eV. rev-vdW-DF2 made the structures, from the proposals of the learned potential PET-MAD. RPBE, BEEF-vdW and r²SCAN+rVV10 are single points on those, with all lengths scaled to each one's own lattice. The face is an ideal one, in a small cell with no other defect, and energies are electronic unless they say otherwise. The slab is Ni63, 10.4 Å thick with its lowest 18 atoms held, in a cell of 0.55 nm² by 24 Å. Its k-mesh is 3×3 for structures and 5×5 for energies, which are extrapolated from a Gaussian smearing of 0.2 eV, and have a dipole correction. The slab is a ferromagnet in every run, and rev-vdW-DF2's nonlocal term has its form for spin. Against rev-vdW-DF2's, lengths are +1.8% in RPBE, +1.2% in BEEF-vdW, -0.6% in r²SCAN+rVV10. The guest is counted from BH3 less 3/2 H2, in the gas, and the atom that it replaces from ferromagnetic solid Ni.", "search": "One Ni atom was replaced in each of 4 of its planes. At each site, PET-MAD relaxed 32 starts up to 1.5 Å off the site, and DFT the lowest one or two that stayed within 2.4 Å of it and left the other atoms on theirs. Any structure in which whole planes of the film had slid was set aside, even if lower, since these values are for the unfaulted film. The guest may be lower between the atoms, on top of the face, or where a neighbour has filled the site, none of which is sought here, and nor is any barrier.", "known_errors": ["Our check against measurements, mostly quoted ones, had only lone atoms in pure metals, with no halogen and only two on a lattice site. It added the interstitials' zero-point energies. For the deepest H's energy against the enthalpy of solution in the bulk, in 14 cases (H), rev-vdW-DF2 was off by a mean 0.11 eV (24% of their mean size), and by 21% in the changes between them, which met our mark. The first figure is 42% in RPBE, 52% in BEEF-vdW and 23% in r²SCAN+rVV10. For the face's state against the deepest, beside the enthalpy of segregation, in 15 cases (C, S, Si and H), rev-vdW-DF2 was off by a mean 0.29 eV (23% of their mean size), and by 56% in the changes between them, which missed our mark. The first figure is 25% in RPBE, 25% in BEEF-vdW and 30% in r²SCAN+rVV10. Those on a lattice site were off by 0.70 eV (50%) and 0.75 eV (79%), against measurements that we had marked beforehand as weak.", "In random samples, the differences between a case's states and tops moved by a mean 0.01 eV (1% of their mean size) and at most 0.10 eV, in 174 cases, with two more k-points each way in rev-vdW-DF2. Lone atoms' formation energies then moved by a mean 0.01 eV (1% of their mean size) and at most 0.14 eV, in 171 cases. The Bader charges' grid wasn't tested.", "Our DFT code, a second code with its own datasets, differed on the energies between states and tops by a mean 0.02 eV (1% of their mean size) and at most 0.14 eV, in 122 cases, and in r²SCAN+rVV10 by a mean 0.02 eV (1% of their mean size) and at most 0.15 eV, in 122 cases. It didn't repeat the formation energies.", "On lattice sites, a larger slab moved those differences in rev-vdW-DF2 by a mean 0.11 eV (13% of their mean size) and at most 0.53 eV, in 18 cases, and the formation energies by a mean 0.09 eV (5% of their mean size) and at most 0.59 eV, in 20 cases.", "Between the atoms, a larger slab moved those differences in rev-vdW-DF2 by a mean 0.08 eV (4% of their mean size) and at most 0.37 eV, in 9 cases, and the formation energies by a mean 0.05 eV (4% of their mean size) and at most 0.20 eV, in 9 cases.", "With three times the starts, on the same potential, 1 of 119 states and 1 of 15 tops were new or over 0.05 eV lower."], "sites": [{"site_under_the_outermost_atoms_Å": 0.0, "the_guest_lies": "in the site", "formation_energy_eV": {"rev-vdW-DF2": -1.29, "RPBE": -1.03, "BEEF-vdW": -1.04, "r²SCAN+rVV10": -1.23, "range": "0.26 eV, 23% of their mean size", "signs": "agree"}, "energy_over_that_at_5.2_Å_eV": {"rev-vdW-DF2": -0.85, "RPBE": -0.96, "BEEF-vdW": -0.93, "r²SCAN+rVV10": -0.95, "range": "0.11 eV, 12% of their mean size", "signs": "agree"}, "in_rev-vdW-DF2": {"move_off_the_site_Å": 0.49, "height_over_the_clean_face's_outermost_atoms_Å": -0.49, "nearest_neighbours_Å": {"Ni": [2.07, 2.07, 2.07, 2.07, 2.17, 2.17, 2.17, 2.17]}, "bader_charge_e": -0.09, "largest_move_of_a_film_atom_Å": 0.49, "change_of_the_cell's_moment_μB": -2.4, "it_and_its_neighbours_Å": "B 0.00 0.00 -0.49; Ni -1.99 0.00 0.10; Ni 1.99 0.00 0.10; Ni 0.00 -1.99 0.10; Ni 0.00 1.99 0.10; Ni -1.24 1.24 -1.77; Ni 1.24 1.24 -1.77; Ni -1.24 -1.24 -1.77; Ni 1.24 -1.24 -1.77"}}, {"site_under_the_outermost_atoms_Å": 1.7, "the_guest_lies": "in the site", "formation_energy_eV": {"rev-vdW-DF2": -0.77, "RPBE": -0.45, "BEEF-vdW": -0.48, "r²SCAN+rVV10": -0.52, "range": "0.32 eV, 58% of their mean size", "signs": "agree"}, "energy_over_that_at_5.2_Å_eV": {"rev-vdW-DF2": -0.33, "RPBE": -0.38, "BEEF-vdW": -0.37, "r²SCAN+rVV10": -0.24, "range": "0.14 eV, 42% of their mean size", "signs": "agree"}, "in_rev-vdW-DF2": {"move_off_the_site_Å": 0.54, "height_over_the_clean_face's_outermost_atoms_Å": -1.83, "nearest_neighbours_Å": {"Ni": [2.06, 2.06, 2.08, 2.13, 2.13, 2.26, 2.26, 2.38]}, "bader_charge_e": -0.01, "largest_move_of_a_film_atom_Å": 0.58, "change_of_the_cell's_moment_μB": -2.7, "it_and_its_neighbours_Å": "B 0.00 0.00 -1.83; Ni 0.49 -1.28 -0.30; Ni -1.28 0.49 -0.30; Ni 0.91 0.91 -3.46; Ni -0.28 2.11 -1.72; Ni 2.11 -0.28 -1.72; Ni -1.51 0.75 -3.35; Ni 0.75 -1.51 -3.35; Ni 1.05 1.05 0.03"}}, {"site_under_the_outermost_atoms_Å": 3.4, "the_guest_lies": "in the site", "formation_energy_eV": {"rev-vdW-DF2": -0.41, "RPBE": -0.03, "BEEF-vdW": -0.08, "r²SCAN+rVV10": -0.2, "range": "0.38 eV, 211% of their mean size", "signs": "too near zero to tell"}, "energy_over_that_at_5.2_Å_eV": {"rev-vdW-DF2": 0.03, "RPBE": 0.03, "BEEF-vdW": 0.03, "r²SCAN+rVV10": 0.08, "range": "0.05 eV, of values near zero", "signs": "too near zero to tell"}, "in_rev-vdW-DF2": {"move_off_the_site_Å": 0.43, "height_over_the_clean_face's_outermost_atoms_Å": -3.54, "nearest_neighbours_Å": {"Ni": [2.12, 2.16, 2.16, 2.19, 2.36, 2.36, 2.46, 2.46]}, "bader_charge_e": -0.1, "largest_move_of_a_film_atom_Å": 0.12, "change_of_the_cell's_moment_μB": -2.2, "it_and_its_neighbours_Å": "B 0.00 0.00 -3.54; Ni 0.93 0.93 -5.20; Ni 2.14 -0.29 -3.48; Ni -0.29 2.14 -3.48; Ni 0.91 0.91 -1.77; Ni 0.88 -1.48 -5.15; Ni -1.48 0.88 -5.15; Ni -1.50 0.88 -1.79; Ni 0.88 -1.50 -1.79"}}, {"site_under_the_outermost_atoms_Å": 5.2, "the_guest_lies": "in the site", "formation_energy_eV": {"rev-vdW-DF2": -0.44, "RPBE": -0.06, "BEEF-vdW": -0.11, "r²SCAN+rVV10": -0.28, "range": "0.38 eV, 171% of their mean size", "signs": "agree"}, "in_rev-vdW-DF2": {"move_off_the_site_Å": 0.4, "height_over_the_clean_face's_outermost_atoms_Å": -5.22, "nearest_neighbours_Å": {"Ni": [2.16, 2.17, 2.17, 2.17, 2.4, 2.4, 2.42, 2.42]}, "bader_charge_e": -0.1, "largest_move_of_a_film_atom_Å": 0.13, "change_of_the_cell's_moment_μB": -2.1, "it_and_its_neighbours_Å": "B 0.00 0.00 -5.22; Ni 0.94 0.94 -3.52; Ni 0.94 0.94 -6.93; Ni 2.15 -0.27 -5.23; Ni -0.27 2.16 -5.23; Ni 0.90 -1.47 -3.55; Ni -1.47 0.90 -3.55; Ni 0.91 -1.48 -6.91; Ni -1.48 0.91 -6.91"}}], "run_times": ["rev-vdW-DF2 single points on a crystal at several volumes in VASP (1 atoms): 356 s on 16 vCPUs (AMD EPYC).", "RPBE single points on a crystal at several volumes in VASP (1 atoms): 41 s on 16 vCPUs (AMD EPYC).", "BEEF-vdW single points on a crystal at several volumes in VASP (1 atoms): 380 s on 16 vCPUs (AMD EPYC).", "r²SCAN+rVV10 single points on a crystal at several volumes in VASP (1 atoms): 106 s on 16 vCPUs (AMD EPYC).", "a search with the learned potential PET-MAD, 5 runs (63 atoms): 51 to 94 s each on 16 vCPUs (AMD EPYC, Intel Xeon).", "rev-vdW-DF2 relaxation of a slab in VASP, with the learned potential PET-MAD choosing the steps, 8 runs (63 atoms): 2,038 to 5,266 s each on 16 vCPUs (AMD EPYC, Intel Xeon).", "rev-vdW-DF2 single point on a slab in VASP, with Bader's charges by critic2, 5 runs (63 atoms): 2,064 to 3,884 s each on 16 vCPUs (AMD EPYC, Intel Xeon).", "RPBE, BEEF-vdW and r²SCAN+rVV10 single points on a slab in VASP, 5 runs (63 atoms): 9,443 to 20,982 s each on 16 vCPUs (AMD EPYC, Intel Xeon).", "rev-vdW-DF2 relaxation of a molecule, and its single points in four functionals, in VASP, 2 runs (2 to 4 atoms): 132 to 462 s each on 16 vCPUs (AMD EPYC)."]}